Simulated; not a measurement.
{"defect": "interstitial O", "place": "5.4 Å into the GaN from interface 2, the N face, (000-1), of GaN under Al₂O₃", "stack": "Al₂O₃ on GaN(0001)", "series": ["interstitial O in a stack of Al₂O₃ on GaN(0001), by its depth at interface 1, the Ga face, (0001), of GaN under Al₂O₃", "interstitial O beside site 64 in a stack of Al₂O₃ on GaN(0001), and in stacks of the same bonding, by the channel's share of Al"], "model": "The clean cell has 285 atoms and is 11.5 × 11.5 Å in the plane. It repeats 13 Å of GaN and 11 Å of amorphous Al₂O₃, with no vacuum. The cell is a periodic stack of 13 Å of GaN(0001), at its own r²SCAN lattice in the plane, and 11 Å of amorphous Al₂O₃, of about 3.2 g/cm³. The channel's two faces have 14 Ga–O, 12 N–Al, 3 N–H and 1 Ga–H bonds. The film has just enough oxygen to close every shell. The learned potentials NEP89 and PET-MAD melted the film and cooled it over about 110 ps, with restraints that kept the faces' chosen bonds, the layers and a small dipole, and hindered its crystallising. It was chosen from several such quenches for a clean gap and a weak field in the channel, in r²SCAN. r²SCAN made and undid 24 defects in it, to let it settle, and relaxed its atoms and its period. A real interface has many local structures, and this is only one model. The disorder of so small a cell leaves a built-in field of about 0.9 V/nm in the film, in HSE06, which shifts its levels with depth. The Al₂O₃ has partly ordered, following the crystal, with its O in five planes, so it is no true glass, though its band edges are taken as the glass's.", "method": "Plane-wave PAW DFT in our DFT code, with waves that fade out about a cutoff of 510 eV and end at 561, the one k-point (¼, ¼, ¼) and 0.01 eV of Gaussian smearing. The meta-GGA r²SCAN and the screened hybrid HSE06 each relaxed all the atoms, at a fixed lattice. The learned potential PET-MAD, which knows no charge, relaxed 80 starts near this site and proposed 32 forms. Rough neutral single points, and then the relaxed states' orbitals, suggested which charges could be stable with the Fermi level between about -0.2 and 3.5 eV on HSE06's scale below. No charge past ±4 was tried, nor past ±2 in a cell that differs from the clean one only by an O atom or an added H. r²SCAN relaxed the likeliest forms, and some that were built by rule, with the charge +2, +1 or 0. In each charge that it held, it also relaxed any new form among the lowest two that another learned potential found from those forms and 32 or more distortions. That search had two rounds, whose starts and forms are counted together, repeats included. The second had more and other distortions, and handed up to twice as many forms to r²SCAN. HSE06 relaxed the lowest of them and further starts, with the charge +2, +1 or 0. Each charge's lowest state was then solved again, in every functional, with a free spin and a search for lower electronic states. A charge counts only if it stays at the defect. Its periodic images are removed by this study's own solution of Komsa and Pasquarello's model, with a Gaussian charge and a fitted dipole between layers of calculated permittivity, lined up at the far atoms. As a check, HSE06 relaxed each state again in a cell of twice the area, without that search. A layer's band edges are calculated apart, in the same functional on a k-mesh, and lined up by the potential at its inner atoms. They are the bulk material's, and lack a thin layer's confinement, though a monolayer's are those of the lone sheet. A crystal's have r²SCAN's shift from spin–orbit coupling, which nothing else has, and a glass's lie in the tails of its bands. No energy has vibrations or temperature.", "known_errors": "Against 10 measured levels of dangling bonds at Si and SiC under SiO₂, HSE06 was 0.58 eV off on average (28% of the gap). That failed our check, as it did no better between like cases than predicting no change. On Si its +1/0 levels were on average 0.31 eV too low (28%), and its 0/−1 levels 0.13 eV too high (12%). On SiC those of a C adatom over a second-layer C, which may not be the measured centre, were 2.01 eV too high (62%). On the hollow site, which was tried afterwards, its +1/0 level was 0.43 eV too low (13%), and its 0/−1 level 0.92 eV too high (28%). Against 46 measured levels of main-group defects in bulk crystals, placed in the middle of such stacks' channels, HSE06 gave a value for 43, and was 0.13 eV off on average (7% of the gap). That missed our marks, but beat predicting no change between like cases. Against 24 measured levels of transition metals placed likewise, HSE06 was 0.18 eV off on average (13% of the gap). That passed our check. Against 9 measured levels in insulators, which are less surely assigned, HSE06 gave a value for 7, and was 0.54 eV off on average (8% of the insulator's calculated gap), mostly too low. That missed our marks, but beat predicting no change between like cases. Against 36 measured valence offsets at insulators, HSE06 was 0.73 eV off on average (36% of their size), mostly too low. That missed our marks, but beat predicting no change between like cases. HSE06's isotropic hyperfine couplings were a median of 22% from 9 measured ones. That missed our marks, but beat predicting no change between like cases. This stack's HSE06 barrier for holes from GaN into amorphous Al₂O₃, at its (0001) face, is 0.65 eV (60%) under the median of 5 laboratories' measurements, which span 1.4 eV. This stack's HSE06 barrier for holes from GaN into amorphous Al₂O₃, at its (000-1) face, is 0.56 eV (28%) under one laboratory's measurement. This stack's HSE06 barrier for electrons from GaN into amorphous Al₂O₃, at its (0001) face, is 0.40 eV (18%) under one laboratory's measurement. A 4×4 k-mesh moved r²SCAN's formation energies of seven defects by up to 0.03 eV (about 1%) in a stack on Si that is 12 Å wide, and a Si vacancy's by 0.18 eV (about 5%) in one of 11 Å. The search for forms had one round unless the method says two, and it can miss a lower one, above all in a glass. After one round, a harder search put some charge over 0.1 eV lower in r²SCAN in 18 of 70 random defects, by 0.55 eV on average (19% of those formation energies) and up to 1.3. After two, a third round did so in 8 of 50 others, by 0.47 eV on average (23% of those formation energies) and up to 1.0. A state with fewer than two unpaired electrons had our DFT code's light search for lower electronic states, and its standard one lowered none of 180 such states. In 139 defects, VASP's r²SCAN levels on the same structures differed by 0.02 eV on average (0.8% of the first layer's HSE06 gap).", "notes": ["In HSE06 these atoms have left their sites in the clean stack, by up to 2.6 Å: in charge +2 and +1, N73. The energies and levels of such a charge include that rearrangement.", "In HSE06's charge +2 and +1 the added atom has pushed one of the stack's own over 2 Å away. The place given is the added atom's, and the trap may lie several Å from it."], "conventions": "Edges, levels and orbitals count from each functional's own valence edge of GaN, where that layer comes nearest to the defect. A formation energy has the Fermi level there, and exchanges atoms with O₂ molecules. Atoms keep their numbers in the clean stack. The near atoms' places count from the defect's centre, with z across the layers. Each is at its periodic image nearest that, so a bond may cross the cell's edge. An IAO charge is an atom's charge in our DFT code's intrinsic atomic orbitals. A distortion includes any shift of whole layers against each other, which so small a cell can exaggerate.", "band_edges_eV": {"HSE06": {"GaN": {"valence": 0.0, "conduction": 3.21}, "amorphous Al₂O₃": {"valence": -1.49, "conduction": 3.95}}, "HISS": {"GaN": {"valence": 0.0, "conduction": 4.06}, "amorphous Al₂O₃": {"valence": -1.74, "conduction": 4.76}}, "TASK": {"GaN": {"valence": 0.0, "conduction": 3.11}, "amorphous Al₂O₃": {"valence": -1.33, "conduction": 4.79}}, "r²SCAN": {"GaN": {"valence": 0.0, "conduction": 2.36}, "amorphous Al₂O₃": {"valence": -1.21, "conduction": 3.17}}, "G₀W₀ from HSE06, in the bulk crystal, on HSE06's scale, with no like correction to the defect's levels": {"known_error": "G₀W₀'s edges aren't shown to be better than the hybrids'. It has no vertex terms or vibrations, its gap of Si is 1.41 eV, or 26% over the 1.12 measured at room temperature, and a start from r²SCAN made seven crystals' gaps 6 to 15% narrower.", "GaN": {"valence": -0.8, "conduction": 3.11}}}, "lowest held charges as the Fermi level rises through the gap of GaN": {"HSE06": ["+2", "+1", "0"], "HISS": ["+2", "+1", "0"], "TASK": ["+2", "+1", "0"], "r²SCAN": ["+2", "+1", "0"]}, "charge_transition_levels": [{"charges": "+2/+1", "eV": {"HSE06": 1.39, "HISS": 1.75, "TASK": 1.03, "r²SCAN": 0.87}, "against GaN": {"in the gap": ["HSE06", "HISS", "TASK", "r²SCAN"]}, "in_HSE06": {"both_charges_can_be_the_lowest": true, "mass_weighted_distortion_angstrom_root_u": 2.8, "note": "The two charges differ in their bonds, so the distortion and any relaxation energy include that rebonding, which may have a barrier.", "from the edges of GaN, eV": {"over_valence": 1.39, "under_conduction": 1.82}, "from the edges of amorphous Al₂O₃, eV": {"over_valence": 2.88, "under_conduction": 2.56}, "at the fixed atoms of charge +1": {"vertical_level_eV": 0.35, "relaxation_energy_eV": 1.04}, "eV in a cell of twice the area": 1.3}}, {"charges": "+1/0", "eV": {"HSE06": 1.66, "HISS": 2.1, "TASK": 1.29, "r²SCAN": 1.16}, "against GaN": {"in the gap": ["HSE06", "HISS", "TASK", "r²SCAN"]}, "in_HSE06": {"both_charges_can_be_the_lowest": true, "mass_weighted_distortion_angstrom_root_u": 11.2, "note": "The two charges differ in their bonds, so the distortion and any relaxation energy include that rebonding, which may have a barrier.", "from the edges of GaN, eV": {"over_valence": 1.66, "under_conduction": 1.55}, "from the edges of amorphous Al₂O₃, eV": {"over_valence": 3.15, "under_conduction": 2.28}, "at the fixed atoms of charge +1": {"vertical_level_eV": 2.8, "relaxation_energy_eV": 1.14}, "at the fixed atoms of charge 0": {"vertical_level_eV": -0.18, "relaxation_energy_eV": 1.85}, "eV in a cell of twice the area": 1.7}}], "U = E(q+1) + E(q−1) − 2E(q), in eV, by q": {"+1": {"HSE06": 0.27, "HISS": 0.36, "TASK": 0.25, "r²SCAN": 0.29}}, "charge_states": [{"charge": "+2", "formation_energy_eV": {"HSE06": -1.2, "HISS": -2.1, "r²SCAN": -0.29}, "in_HSE06": {"net_spin_moment_mu_B": 2, "atoms": [{"atom": "O286", "bonds_angstrom": {"Ga78": 1.953, "Ga58": 2.022, "Ga88": 2.044, "Ga89": 2.047}, "bond_angles_degrees": [101.0, 110.0, 110.5, 110.9, 111.7, 112.4], "iao_charge": -0.7}, {"atom": "N73", "bonds_angstrom": {"N93": 1.258, "Ga78": 1.953, "Ga118": 2.001}, "bond_angles_degrees": [107.6, 113.2, 139.2], "iao_charge": -0.29, "iao_charge_in_the_clean_stack": -0.85}, {"atom": "N93", "bonds_angstrom": {"N73": 1.258, "Ga109": 1.982, "Ga108": 1.984}, "bond_angles_degrees": [113.0, 113.0, 133.6], "iao_charge": -0.29, "iao_charge_in_the_clean_stack": -0.85}, {"atom": "Ga58", "bonds_angstrom": {"N44": 1.893, "N43": 1.899, "N33": 1.925, "O286": 2.022}, "bond_angles_degrees": [103.8, 104.1, 104.6, 113.3, 113.9, 115.4], "iao_charge": 0.9, "iao_charge_in_the_clean_stack": 0.85}, {"atom": "Ga88", "bonds_angstrom": {"N70": 1.907, "N61": 1.909, "N103": 1.937, "O286": 2.044}, "bond_angles_degrees": [103.5, 106.5, 110.8, 110.9, 111.2, 113.6], "iao_charge": 0.91, "iao_charge_in_the_clean_stack": 0.85}, {"atom": "Ga89", "bonds_angstrom": {"N71": 1.906, "N74": 1.907, "N104": 1.93, "O286": 2.047}, "bond_angles_degrees": [104.6, 106.5, 110.2, 110.5, 110.6, 114.2], "iao_charge": 0.92, "iao_charge_in_the_clean_stack": 0.86}, {"atom": "Ga78", "bonds_angstrom": {"N64": 1.883, "N63": 1.884, "O286": 1.953, "N73": 1.953}, "bond_angles_degrees": [86.9, 107.1, 108.3, 115.7, 116.3, 117.2], "iao_charge": 0.93, "iao_charge_in_the_clean_stack": 0.85}, {"atom": "Ga118", "bonds_angstrom": {"N104": 1.894, "N103": 1.905, "N133": 1.918, "N73": 2.001}, "bond_angles_degrees": [93.3, 93.7, 114.9, 115.1, 115.9, 119.2], "iao_charge": 0.87, "iao_charge_in_the_clean_stack": 0.85}], "new_bonds_angstrom": {"Ga58–O286": 2.02, "N73–N93": 1.26, "N73–Ga118": 2.0, "Ga78–O286": 1.95, "Ga88–O286": 2.04, "Ga89–O286": 2.05}, "broken_bonds_angstrom": {"Ga58–N73": 4.53, "N73–Ga88": 3.23, "N73–Ga89": 3.24, "Ga78–N93": 2.71, "N93–Ga118": 2.67}, "largest_move_of_a_host_atom_angstrom": {"within 5 Å": 2.54, "beyond": 0.11}, "hirshfeld_spins": {"N73": 0.73, "N93": 0.71}, "hyperfine_couplings_MHz": [{"atom": "Ga78", "isotope": "Ga-69", "isotropic": 92.0, "principal_values": [79.7, 81.5, 114.8]}, {"atom": "Ga109", "isotope": "Ga-69", "isotropic": 44.6, "principal_values": [33.2, 33.4, 67.2]}, {"atom": "Ga108", "isotope": "Ga-69", "isotropic": 43.7, "principal_values": [32.4, 32.5, 66.3]}, {"atom": "Ga118", "isotope": "Ga-69", "isotropic": 34.1, "principal_values": [23.9, 24.0, 54.5]}], "localised_orbitals": [{"eV": -0.69, "spin": "up", "filling": 1.0, "share_on_the_near_atoms": 0.31, "largest_shares": {"N73": 0.23, "N93": 0.18, "N97": 0.05, "N123": 0.04}}], "included_correction_for_periodic_images_eV": 0.36, "near_atoms_angstrom": {"O286": [-0.01, 0.59, 0.61], "Ga58": [0.02, 0.61, -1.41], "Ga88": [-0.41, -1.27, 1.37], "N43": [-0.38, -1.18, -1.91], "Ga78": [1.82, 1.12, 1.02], "N61": [0.96, -2.42, 0.7], "Ga89": [-1.35, 1.95, 1.35], "N70": [-2.14, -1.66, 0.69], "N33": [1.82, 1.13, -1.84], "Ga46": [0.96, -2.44, -1.28], "N44": [-1.29, 1.9, -1.87], "Ga55": [-2.17, -1.66, -1.27], "N63": [3.14, -0.17, 0.66], "N73": [1.33, 0.99, 2.9], "N71": [-3.04, 1.37, 0.68], "Ga48": [3.18, -0.18, -1.32], "N103": [-0.4, -1.23, 3.3], "Ga56": [-3.06, 1.36, -1.28], "N64": [2.26, 2.92, 0.69], "N74": [-0.8, 3.66, 0.72], "N104": [-1.34, 1.91, 3.28], "Ga118": [-0.27, 0.53, 4.02], "N93": [2.27, 1.26, 3.69], "Ga108": [3.42, -0.31, 4.08], "Ga109": [2.4, 3.19, 4.12], "N133": [0.01, 0.61, 5.92]}}, "change of HSE06's formation energy in a cell of twice the area, eV": 0.05, "higher_forms_without_the_electronic_search": {"HSE06": [{"eV_higher": 0.12, "net_spin_moment_mu_B": 2, "new_bonds_angstrom": {"Ga58–O286": 2.08, "N73–N103": 1.26, "N73–Ga106": 1.98, "N73–Ga118": 1.97, "Ga78–O286": 2.05, "Ga88–O286": 1.96, "Ga89–O286": 2.03}, "broken_bonds_angstrom": {"Ga58–N73": 5.38, "N73–Ga78": 3.65, "N73–Ga88": 2.79, "N73–Ga89": 4.07, "N103–Ga106": 2.75, "N103–Ga118": 2.65}}], "r²SCAN": [{"eV_higher": 0.05, "net_spin_moment_mu_B": 2, "new_bonds_angstrom": {"Ga58–O286": 2.08, "N73–N93": 1.27, "N73–Ga108": 1.98, "Ga78–O286": 1.96, "Ga88–O286": 2.03, "Ga89–O286": 2.05}, "broken_bonds_angstrom": {"Ga58–N73": 4.79, "N73–Ga88": 3.55, "N73–Ga89": 3.97, "Ga78–N93": 2.78, "N93–Ga108": 2.7}}, {"eV_higher": 0.12, "net_spin_moment_mu_B": 2, "new_bonds_angstrom": {"Ga58–O286": 2.08, "N73–N103": 1.27, "N73–Ga106": 1.97, "N73–Ga118": 1.97, "Ga78–O286": 2.04, "Ga88–O286": 1.97, "Ga89–O286": 2.03}, "broken_bonds_angstrom": {"Ga58–N73": 5.38, "N73–Ga78": 3.65, "N73–Ga88": 2.79, "N73–Ga89": 4.07, "N103–Ga106": 2.74, "N103–Ga118": 2.65}}, {"eV_higher": 0.7, "net_spin_moment_mu_B": 0, "new_bonds_angstrom": {"Ga58–O286": 2.02, "N73–N93": 1.26, "N73–Ga118": 1.98, "Ga78–O286": 1.96, "Ga88–O286": 2.03, "Ga89–O286": 2.06}, "broken_bonds_angstrom": {"Ga58–N73": 4.56, "N73–Ga88": 3.25, "N73–Ga89": 3.27, "Ga78–N93": 2.71, "N93–Ga118": 2.66}}, {"eV_higher": 2.43, "net_spin_moment_mu_B": 0, "new_bonds_angstrom": {"Ga58–O286": 1.97, "N73–O286": 1.33, "Ga88–O286": 1.98}, "broken_bonds_angstrom": {"Ga58–N73": 2.77, "N73–Ga88": 2.68}}, {"eV_higher": 2.56, "net_spin_moment_mu_B": 0, "new_bonds_angstrom": {"N64–O286": 1.34, "Ga78–O286": 1.96, "Ga79–O286": 1.96}, "broken_bonds_angstrom": {"N64–Ga78": 2.71, "N64–Ga79": 2.69}}]}}, {"charge": "+1", "formation_energy_eV": {"HSE06": 0.2, "HISS": -0.35, "r²SCAN": 0.58}, "in_HSE06": {"net_spin_moment_mu_B": 1, "atoms": [{"atom": "O286", "bonds_angstrom": {"Ga78": 2.001, "Ga58": 2.001, "Ga88": 2.04, "Ga89": 2.044}, "bond_angles_degrees": [104.6, 108.6, 109.4, 110.2, 111.6, 112.3], "iao_charge": -0.7}, {"atom": "N73", "bonds_angstrom": {"N93": 1.344, "Ga78": 1.895, "Ga118": 1.9}, "bond_angles_degrees": [102.0, 118.6, 139.4], "iao_charge": -0.37, "iao_charge_in_the_clean_stack": -0.85}, {"atom": "Ga58", "bonds_angstrom": {"N44": 1.902, "N43": 1.908, "N33": 1.924, "O286": 2.001}, "bond_angles_degrees": [104.6, 105.5, 106.0, 112.6, 113.2, 114.0], "iao_charge": 0.9, "iao_charge_in_the_clean_stack": 0.85}, {"atom": "Ga88", "bonds_angstrom": {"N70": 1.913, "N61": 1.914, "N103": 1.927, "O286": 2.04}, "bond_angles_degrees": [103.6, 106.5, 110.7, 111.1, 111.4, 113.2], "iao_charge": 0.91, "iao_charge_in_the_clean_stack": 0.85}, {"atom": "Ga89", "bonds_angstrom": {"N71": 1.911, "N74": 1.912, "N104": 1.918, "O286": 2.044}, "bond_angles_degrees": [104.7, 106.4, 109.9, 110.6, 111.1, 114.0], "iao_charge": 0.92, "iao_charge_in_the_clean_stack": 0.86}, {"atom": "Ga78", "bonds_angstrom": {"N73": 1.895, "N63": 1.901, "N64": 1.902, "O286": 2.001}, "bond_angles_degrees": [88.4, 112.1, 112.6, 112.9, 114.0, 114.3], "iao_charge": 0.91, "iao_charge_in_the_clean_stack": 0.85}, {"atom": "N93", "bonds_angstrom": {"N73": 1.344, "Ga108": 1.914, "Ga109": 1.923, "Ga138": 2.291}, "bond_angles_degrees": [89.4, 89.6, 108.0, 109.7, 127.2, 132.9], "iao_charge": -0.56, "iao_charge_in_the_clean_stack": -0.85}, {"atom": "Ga118", "bonds_angstrom": {"N73": 1.9, "N104": 1.91, "N103": 1.926, "N133": 1.93}, "bond_angles_degrees": [95.4, 96.3, 113.0, 114.2, 114.8, 120.0], "iao_charge": 0.88, "iao_charge_in_the_clean_stack": 0.85}], "new_bonds_angstrom": {"Ga58–O286": 2.0, "N73–N93": 1.34, "N73–Ga118": 1.9, "Ga78–O286": 2.0, "Ga88–O286": 2.04, "Ga89–O286": 2.04, "N93–Ga138": 2.29}, "broken_bonds_angstrom": {"Ga58–N73": 4.55, "N73–Ga88": 3.24, "N73–Ga89": 3.24, "Ga78–N93": 2.8, "N93–Ga118": 2.55}, "largest_move_of_a_host_atom_angstrom": {"within 5 Å": 2.59, "beyond": 0.17}, "hirshfeld_spins": {"N73": 0.53, "N93": 0.2}, "hyperfine_couplings_MHz": [{"atom": "Ga109", "isotope": "Ga-69", "isotropic": 182.0, "principal_values": [159.0, 159.7, 227.3]}, {"atom": "Ga108", "isotope": "Ga-69", "isotropic": 157.5, "principal_values": [136.4, 137.3, 198.8]}, {"atom": "Ga78", "isotope": "Ga-69", "isotropic": -99.2, "principal_values": [-104.3, -100.2, -93.2]}, {"atom": "N73", "isotope": "N-14", "isotropic": 28.0, "principal_values": [-5.0, -3.6, 92.6]}], "localised_orbitals": [{"eV": -0.1, "spin": "up", "filling": 1.0, "share_on_the_near_atoms": 0.4, "largest_shares": {"N73": 0.32, "N93": 0.24, "N123": 0.05, "N124": 0.05}}, {"eV": 0.33, "spin": "up", "filling": 1.0, "share_on_the_near_atoms": 0.29, "largest_shares": {"N93": 0.42, "N73": 0.18}}, {"eV": 0.52, "spin": "down", "filling": 1.0, "share_on_the_near_atoms": 0.31, "largest_shares": {"N93": 0.41, "N73": 0.19}}, {"eV": 2.64, "spin": "down", "filling": 0.0, "share_on_the_near_atoms": 0.6, "largest_shares": {"N73": 0.49, "N93": 0.18}}], "included_correction_for_periodic_images_eV": 0.11, "near_atoms_angstrom": {"O286": [-0.01, 0.59, 0.63], "Ga58": [0.03, 0.61, -1.37], "Ga88": [-0.41, -1.26, 1.38], "N43": [-0.38, -1.18, -1.9], "Ga78": [1.84, 1.12, 1.18], "N61": [0.96, -2.42, 0.7], "Ga89": [-1.36, 1.95, 1.37], "N70": [-2.15, -1.67, 0.69], "N33": [1.82, 1.13, -1.85], "Ga46": [0.96, -2.44, -1.27], "N44": [-1.28, 1.89, -1.87], "Ga55": [-2.17, -1.66, -1.27], "N63": [3.15, -0.16, 0.68], "N73": [1.28, 0.98, 2.99], "N71": [-3.05, 1.37, 0.68], "Ga48": [3.17, -0.17, -1.29], "N103": [-0.42, -1.26, 3.31], "Ga56": [-3.06, 1.36, -1.27], "N64": [2.26, 2.91, 0.7], "N74": [-0.8, 3.66, 0.73], "Ga118": [-0.27, 0.54, 3.99], "N104": [-1.39, 1.92, 3.28], "N93": [2.18, 1.22, 3.96], "Ga108": [3.4, -0.25, 4.07], "Ga109": [2.4, 3.12, 4.12], "N133": [-0.05, 0.6, 5.9], "Ga138": [1.84, 1.09, 6.22]}}, "change of HSE06's formation energy in a cell of twice the area, eV": -0.05, "higher_forms_without_the_electronic_search": {"r²SCAN": [{"eV_higher": 0.23, "net_spin_moment_mu_B": 1, "new_bonds_angstrom": {"Ga58–O286": 1.98, "N73–N103": 1.35, "N73–Ga118": 1.88, "Ga78–O286": 2.04, "Ga88–O286": 2.01, "Ga89–O286": 2.03}, "broken_bonds_angstrom": {"Ga58–N73": 4.47, "N73–Ga78": 3.16, "N73–Ga89": 3.2, "Ga88–N103": 2.63, "N103–Ga118": 2.62}}, {"eV_higher": 0.45, "net_spin_moment_mu_B": 1, "new_bonds_angstrom": {"Ga58–O286": 2.06, "N71–N73": 1.34, "N73–Ga85": 1.88, "Ga78–O286": 1.96, "Ga88–O286": 2.04, "Ga89–O286": 1.99}, "broken_bonds_angstrom": {"Ga58–N73": 3.49, "N71–Ga85": 2.72, "N71–Ga89": 2.55, "N73–Ga78": 4.56, "N73–Ga88": 3.14}}, {"eV_higher": 0.58, "net_spin_moment_mu_B": 1, "new_bonds_angstrom": {"Ga58–O286": 1.94, "N73–O286": 1.35, "Ga89–O286": 1.95}, "broken_bonds_angstrom": {"Ga58–N73": 2.75, "N73–Ga89": 2.69}}, {"eV_higher": 0.62, "net_spin_moment_mu_B": 1, "new_bonds_angstrom": {"Ga58–O286": 1.94, "N73–O286": 1.35, "Ga88–O286": 1.95}, "broken_bonds_angstrom": {"Ga58–N73": 2.74, "N73–Ga88": 2.67}}, {"eV_higher": 0.71, "net_spin_moment_mu_B": 1, "new_bonds_angstrom": {"N64–O286": 1.35, "Ga78–O286": 1.94, "Ga79–O286": 1.95}, "broken_bonds_angstrom": {"N64–Ga78": 2.7, "N64–Ga79": 2.71}}]}}, {"charge": "0", "formation_energy_eV": {"HSE06": 1.86, "HISS": 1.75, "r²SCAN": 1.74}, "in_HSE06": {"net_spin_moment_mu_B": 0, "atoms": [{"atom": "O286", "bonds_angstrom": {"N73": 1.433, "Ga58": 1.806, "Ga88": 1.982}, "bond_angles_degrees": [72.3, 130.6, 156.6], "iao_charge": -0.52}, {"atom": "Ga58", "bonds_angstrom": {"O286": 1.806, "N44": 1.904, "N33": 1.912, "N43": 1.939}, "bond_angles_degrees": [82.2, 105.5, 108.4, 116.5, 118.1, 118.3], "iao_charge": 0.91, "iao_charge_in_the_clean_stack": 0.85}, {"atom": "N73", "bonds_angstrom": {"O286": 1.433, "Ga78": 1.9, "Ga89": 1.902, "Ga88": 2.062}, "bond_angles_degrees": [66.3, 107.9, 111.7, 116.5, 116.9, 122.5], "iao_charge": -0.54, "iao_charge_in_the_clean_stack": -0.85}], "new_bonds_angstrom": {"Ga58–O286": 1.81, "N73–O286": 1.43, "Ga88–O286": 1.98}, "broken_bonds_angstrom": {"Ga58–N73": 2.95}, "largest_move_of_a_host_atom_angstrom": {"within 5 Å": 0.51, "beyond": 0.16}, "included_correction_for_periodic_images_eV": 0.0, "near_atoms_angstrom": {"O286": [0.0, 0.0, 0.0], "N73": [0.11, 0.71, 1.24], "Ga58": [0.07, 0.59, -1.7], "Ga88": [-0.38, -1.28, 1.46], "N43": [-0.38, -1.25, -2.09], "Ga78": [1.93, 1.17, 1.49], "N61": [0.96, -2.48, 0.72], "Ga89": [-1.3, 1.97, 1.45], "N70": [-2.13, -1.68, 0.72], "Ga46": [0.95, -2.42, -1.26], "Ga55": [-2.1, -1.64, -1.25], "N33": [1.88, 1.16, -1.97], "N44": [-1.27, 1.92, -1.94], "N63": [3.14, -0.14, 0.71], "N71": [-3.0, 1.39, 0.71], "Ga48": [3.14, -0.14, -1.25], "Ga56": [-3.01, 1.37, -1.25]}}, "change of HSE06's formation energy in a cell of twice the area, eV": -0.01, "higher_forms_without_the_electronic_search": {"HSE06": [{"eV_higher": 0.11, "net_spin_moment_mu_B": 0, "new_bonds_angstrom": {"N64–O286": 1.43, "Ga78–O286": 1.79, "Ga109–O286": 2.27}, "broken_bonds_angstrom": {"N64–Ga78": 2.94}}], "r²SCAN": [{"eV_higher": 0.03, "net_spin_moment_mu_B": 0, "new_bonds_angstrom": {"Ga58–O286": 1.81, "N73–O286": 1.46, "Ga89–O286": 1.95}, "broken_bonds_angstrom": {"Ga58–N73": 2.97}}, {"eV_higher": 0.1, "net_spin_moment_mu_B": 0, "new_bonds_angstrom": {"N64–O286": 1.46, "Ga78–O286": 1.79, "Ga79–O286": 2.17, "Ga109–O286": 2.26}, "broken_bonds_angstrom": {"N64–Ga78": 2.96}}, {"eV_higher": 0.19, "net_spin_moment_mu_B": 0, "new_bonds_angstrom": {"N64–O286": 1.47, "Ga78–O286": 1.8, "Ga79–O286": 2.03}, "broken_bonds_angstrom": {"N64–Ga78": 2.96}}, {"eV_higher": 0.36, "net_spin_moment_mu_B": 0, "new_bonds_angstrom": {"Ga58–O286": 1.97, "N73–N93": 1.46, "N73–Ga118": 1.83, "Ga78–O286": 2.05, "Ga88–O286": 2.03, "Ga89–O286": 2.03, "N93–Ga138": 2.2}, "broken_bonds_angstrom": {"Ga58–N73": 4.47, "N73–Ga88": 3.16, "N73–Ga89": 3.14, "Ga78–N93": 2.79, "N93–Ga118": 2.53}}, {"eV_higher": 0.66, "net_spin_moment_mu_B": 0, "new_bonds_angstrom": {"Ga58–O286": 1.97, "N73–N103": 1.46, "N73–Ga118": 1.82, "Ga78–O286": 2.03, "Ga88–O286": 2.05, "Ga89–O286": 2.03, "N103–Ga148": 2.28}, "broken_bonds_angstrom": {"Ga58–N73": 4.47, "N73–Ga78": 3.12, "N73–Ga89": 3.19, "Ga88–N103": 2.79, "N103–Ga118": 2.51}}]}}], "to_add_to_HSE06's_formation_energies_eV": {"with O from amorphous Al₂O₃ that is in equilibrium with the element Al": 5.0}, "agreement_of_the_functionals": {"formation_energies_of_one_sign": "2 of 3"}, "run_times": ["r²SCAN relaxation in our DFT code, 27 runs (285 to 286 atoms): 74 to 925 s each on 16 vCPUs (AMD EPYC, AMD EPYC 9755, Intel Xeon).", "search of the defect's forms with the learned potential PET-MAD, 2 runs (286 atoms): 305 to 481 s each on 16 vCPUs (AMD EPYC, Intel Xeon).", "r²SCAN single point with a search for lower states in our DFT code, 6 runs (285 to 286 atoms): 141 to 877 s each on 16 vCPUs (AMD EPYC, Intel Xeon).", "r²SCAN rough single points on the proposed forms in our DFT code, 8 runs (286 atoms): 120 to 411 s each on 16 vCPUs (AMD EPYC, AMD EPYC 9755, Intel Xeon).", "relaxations with a learned potential, and not DFT, 5 runs (286 atoms): 6 to 16 s each on one shared H100.", "HSE06 relaxation in our DFT code (285 atoms): 342 s on 16 vCPUs (AMD EPYC).", "HSE06 single point with a search for lower states in our DFT code (285 atoms): 611 s on 32 vCPUs (AMD EPYC).", "HSE06 relaxation in our DFT code, 8 runs (286 to 571 atoms): 16 to 85 s each on one H100.", "HSE06 single point with a search for lower states in our DFT code, 6 runs (286 atoms): 40 to 119 s each on one H100.", "HISS single point with a search for lower states in our DFT code, 3 runs (286 atoms): 53 to 104 s each on one H100.", "HISS single point with a search for lower states in our DFT code (285 atoms): 607 s on 32 vCPUs (AMD EPYC).", "TASK single point with a search for lower states in our DFT code, 3 runs (286 atoms): 13 to 28 s each on one H100.", "TASK single point with a search for lower states in our DFT code (285 atoms): 132 s on 16 vCPUs (AMD EPYC).", "r²SCAN relaxation in our DFT code (285 atoms): 18 s on one H100.", "HSE06 relaxation in our DFT code (570 atoms): 684 s on 60 vCPUs (Intel Xeon)."]}